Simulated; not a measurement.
{"formula": "CsPb2VI8", "space_group": "P-1", "property": "Bader charges", "method": {"name": "r²SCAN+U+rVV10 (U = 1 eV on V), with Bader's analysis of the density", "program": "our DFT code", "known_error": "In our tests on over 100 crystals, our DFT code's and VASP's mean charges of an element differed by 0.01 e in the median, and by about 0.3 e at most, in perchlorates, where our DFT code's match a calculation with all the electrons."}, "notes": ["A Bader charge is not an oxidation state: in a salt it's usually smaller, and in an alloy it also counts how the atoms share the space.", "Our own script averages the atoms' charges, and gives any maximum of the density on a bond between two like atoms of a non-metal or metalloid to those atoms.", "The values leave out spin–orbit coupling.", "The remaining notes are on the crystal's structure and ground state.", "In our tests on five chlorides and bromides, the gap in r²SCAN with a U was up to 1.5 eV too narrow.", "With spin–orbit coupling a gap in r²SCAN+U+rVV10 is usually too narrow, so it needn't be nearer the real one than the gap without.", "r²SCAN+U+rVV10 can choose the wrong magnetic order, or give one to a crystal that really has none."], "caution": "The crystal's structure or ground state is in some doubt; see the notes after the results.", "structure": {"cell": {"a": 7.817, "b": 7.445, "c": 8.92, "alpha": 72.92, "beta": 90.58, "gamma": 91.98}, "sites": [["Cs", "1a", 0, 0, 0], ["Pb", "2i", 0.4433, 0.4967, 0.2624], ["V", "1g", 0, 0.5, 0.5], ["I", "2i", 0.0436, 0.4154, 0.2198], ["I", "2i", 0.2515, 0.2452, 0.6295], ["I", "2i", 0.2489, 0.7896, 0.4116], ["I", "2i", 0.4495, 0.7806, 0.9337]], "relaxed_in": "r²SCAN+U+rVV10 (U = 1 eV on V)", "starting_structure": "a calculated one from the Alexandria database"}, "values": {"mean_charges_e": {"Cs": 0.84, "Pb": 1.02, "V": 1.44, "I": -0.54}, "mean_basin_volumes_Å3": {"Cs": 40.9, "Pb": 27.8, "V": 11.6, "I": 48.3}}, "ground_state": {"method": "r²SCAN+U+rVV10", "program": "our DFT code", "energy_above_hull_meV_per_atom": 34, "magnetic_order": "antiferromagnetic", "kind_of_order_is_decided_in_this_method": false}, "notes_on_the_results": {"notes": ["The remaining notes are on the crystal's structure and ground state.", "The crystal's relaxation moved far from the starting structure.", "The magnetic order is undecided, since the lowest states are too close to rank with confidence.", "The ground state's band edges weren't searched for again with spin–orbit coupling, so its gap with that may be too wide."]}, "run_times": {"this_property": ["Our DFT code, r²SCAN+U+rVV10 single point with Bader charges (24 atoms, 45 k-points, spin-polarised): 2.7 min on 16 vCPUs (Intel Xeon)."]}}